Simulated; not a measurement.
{"formula": "CaSc2MgAu4", "space_group": "R-3m", "property": "optical response and colour of a metal", "method": {"name": "r²SCAN", "program": "dft", "known_error": "In our tests on 21 metals, its reflectance near 633 nm missed the measured one by 4 percentage points in the median, but by 19 to 28 in copper, TiN and AuAl₂, and in an earlier test by 38 in VN."}, "notes": ["The spectrum is that of independent particles, without local fields or spin–orbit coupling. The free electrons' damping isn't calculated, but taken as 0.1 eV. The transitions between bands are smeared by 0.1 eV, and their lifetimes, which would smooth peaks and dips, are left out.", "A reflectance is a flat surface's at normal incidence, and the colour is that of its mirror reflection in daylight. They and ε are means over polarisations. The film is free-standing and has that mean ε, and the sunlight is AM1.5G. The sphere is far smaller than the wavelength, and a value for a range is a mean over photon energy. The dip is the lowest clear local minimum from 390 to 750 nm, and its place is only rough.", "r²SCAN puts the filled d bands of Au too high, so any transitions from them begin too low, in a true metal by some tenths of an eV.", "The lowest plasmon is taken as the first energy at which ε₁ rises through zero with an ε₂ under 2, or under 5 if that zero is sharp. The strongest peak of energy loss can lie far higher. Over 8 eV ε₁ often grazes zero, so the plasmon can be many eV wide, and another zero could have counted. Its energy hasn't been tested against measurement."], "values": {"unscreened_plasma_energy_of_free_electrons_eV": 4.31, "least_unscreened_plasma_energy_over_polarisations_eV": 4.25, "polarisation_of_plasmon_and_onset": "none, as they are those of the mean ε", "lowest_plasmon_eV": 11.58, "interband_onset_eV": null, "reflectance_percent": {"450 nm": 43, "550 nm": 52, "633 nm": 56, "650 nm": 55}, "permittivity_at_633_nm": {"ε1": -5.2, "ε2": 11}, "dip_in_reflectance": {"wavelength_nm": 460, "reflectance_percent": 42}, "interband_ε2": {"0.5 eV": 120, "0.75 eV": 68, "1 eV": 32, "1.25 eV": 16, "1.5 eV": 9.1, "2 eV": 11, "3 eV": 8.4, "5 eV": 7.1}, "plasmonic_quality_−ε1/ε2_at_633_nm": 0.47, "colour_CIELAB": {"L*": 78, "a*": 1, "b*": 9, "C*": 9}, "sunlight_absorbed_by_an_opaque_piece_percent": 34, "daylight_through_a_10_nm_film_percent": 40, "width_of_hyperbolic_range_eV": 0.0, "absorption_of_a_small_sphere_in_water_um2_per_um3": {"400 to 700 nm": 28, "700 to 1350 nm": 5.4}, "mean_interband_ε2_from_800_to_2500_nm": 42}, "structure": {"cell": {"a": 4.752, "c": 24.378}, "sites": [["Ca", "3a", 0, 0, 0], ["Sc", "6c", 0, 0, 0.245], ["Mg", "3b", 0, 0, 0.5], ["Au", "6c", 0, 0, 0.1269], ["Au", "6c", 0, 0, 0.3872]], "relaxed_in": "r²SCAN", "starting_structure": "a calculated one from the Alexandria database"}, "ground_state": {"method": "r²SCAN", "program": "dft", "energy_above_hull_meV_per_atom": 50, "magnetic_order": "none"}, "notes_on_the_results": {"notes": ["The free electrons' plasma energy is 4.31 eV (4.2 across c and 4.4 along c). The mean ε₁ first rises through zero at 3.94 eV, but with an ε₂ of 4.2 that is too damped to count as a plasmon. With such a loss a zero counts only if its width is under a fifth of its energy, and this one's width is 1.16 eV. The lowest zero that is sharp, or has little loss, is the plasmon at 11.58 eV.", "Up to 8 eV, the mean ε₂ of the transitions between bands has local peaks of 11 at 2.0 eV and 7.2 at 4.7 eV. It is already over 1 at 0.3 eV, the lowest energy that is looked at, so no onset is given. A clear window, in which it stays under 1 just above the plasmon, is looked for only where the plasmon lies under 5 eV.", "Between 0.5 and 5 eV, a small sphere of it in water absorbs with its most prominent peak at 3.85 eV, where its cross-section for each volume is 61 μm² per μm³ and ε is −2.6 + 4.9i for the polarisation that absorbs most. The sphere's plasmon needs ε₁ near −3.5 and a small ε₂.", "From 3.74 eV to 4.20 eV, ε₁ is negative for one polarisation and positive for another, and that is the widest of several such stretches. But to count as hyperbolic it has to be larger in size than ε₂ in both, and no such range is 0.05 eV wide. Within that stretch it comes nearest at 3.99 eV, where ε is 1.4 + 4.0i across c and −1.5 + 4.2i along c."]}, "run_times": {"this_property": ["r²SCAN single point with independent-particle optics (8 atoms, 400 k-points, 122 bands, k·p interpolation between the k-points): 81 s on 4 vCPUs (AMD EPYC)."]}}